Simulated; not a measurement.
{"series": "on bare W(110): W(CO)₆ loses one CO after another, the first as it arrives from the gas", "what_changes": "the number of ligands already lost", "about": "These values are gathered from the members' own records, and the series may have further members that aren't given here. A pair of members is compared in the methods that have both. The methods disagree on it if two put it in opposite orders, each by more than any stated margin, and it's otherwise too close to tell if one is within that margin. Signs are counted likewise. A percentage is null where the mean size is within the margin. Agreement between methods doesn't show that they're right.", "quantities": [{"quantity": "the barrier from the lowest earlier minimum on the surface to the saddle, in eV"}, {"quantity": "the largest rise on the whole way from the reactants to the products, any desorption included, in eV"}, {"quantity": "the reaction energy, in eV", "methods_and_checks": [{"for": ["0"], "about": "Plane-wave PAW DFT on slabs in the DFT code, with no zero-point terms. A learned potential proposed the structures, r²SCAN+rVV10 converged them, and any other method is a single point on those. This sort of step missed our check against measurements. Against 10 barriers from the gas to the dissociation of H₂, CH₄ and NH₃ on elemental metals, derived from experiments, r²SCAN+rVV10 was off by 0.34 eV on average (55% of their mean size), and too low in 9. Of 24 differences over 0.3 eV between those cases, r²SCAN+rVV10 had the right sign in 24, and was off by 0.26 eV (35%) on average. Most of the references are for a rigid face, where ours relaxes. That of H₂ on Ru is on the way in from the gas, where ours is a later saddle. No precursor was checked. RPBE has no dispersion term, so can put a state that dispersion binds, as it does a large adsorbed molecule, far too high. The methods' agreement is therefore also counted without it."}, {"for": ["1"], "about": "Plane-wave PAW DFT on slabs in the DFT code, with no zero-point terms. A learned potential proposed the structures, r²SCAN+rVV10 converged them, and any other method is a single point on those. This sort of step hasn't been checked against measurements. Where 17 of our saddles' energies from the gas were set against experiments, mostly for small molecules on silicon and metals, r²SCAN+rVV10 was off by 0.38 eV on average (70% of their mean size), and too low in 16. On the same structures the error was 0.30 eV (55%) in rev-vdW-DF2, 0.28 eV (51%) in RPBE. RPBE has no dispersion term, so can put a state that dispersion binds, as it does a large adsorbed molecule, far too high. The methods' agreement is therefore also counted without it."}], "members": [{"member": "0", "note": "Its own record lists a doubt.", "r²SCAN+rVV10": -6.31, "rev-vdW-DF2": -5.39, "RPBE": -2.64}, {"member": "1", "r²SCAN+rVV10": -0.33, "rev-vdW-DF2": -0.23, "RPBE": -0.16}], "agreement": {"margin": 0.03, "all methods but RPBE": {"on_each_member's_sign": {"agree": 2, "disagree": 0}, "on_each_pair's_order": {"agree": 1, "disagree": 0}}, "all methods": {"on_each_member's_sign": {"agree": 2, "disagree": 0}, "on_each_pair's_order": {"agree": 1, "disagree": 0}}, "rev-vdW-DF2 against r²SCAN+rVV10": {"on_each_member's_sign": {"agree": 2, "disagree": 0}, "on_each_pair's_order": {"agree": 1, "disagree": 0}, "mean_difference": 0.51, "mean_absolute_difference_as_percent_of_the_mean_size": 15.4, "mean_absolute_difference_in_changes_between_members_as_percent_of_their_mean_size": 13.7}, "RPBE against r²SCAN+rVV10": {"on_each_member's_sign": {"agree": 2, "disagree": 0}, "on_each_pair's_order": {"agree": 1, "disagree": 0}, "mean_difference": 1.92, "mean_absolute_difference_as_percent_of_the_mean_size": 57.8, "mean_absolute_difference_in_changes_between_members_as_percent_of_their_mean_size": 58.5}}}]}